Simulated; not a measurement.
{"formula": "Ba2PbPuO6", "space_group": "Fm-3m", "property": "magnetic ground state among collinear orders", "method": {"name": "r²SCAN", "program": "dft", "known_error": "On compounds of Ce, Yb and the actinides in our tests, it told rightly whether a magnet has a net moment or is an antiferromagnet in 29 of 41, and gave moments to 30 of 43 that have no magnetic order."}, "notes": ["The moments are spins alone, and a site's is that within a sphere whose radius is about 0.4 of its atom's shortest bond.", "The values with spin–orbit coupling rest on a further run, with no atom moved and the spins started along c. All the others leave it out. A small change in an actinide's spin doesn't show that the coupling matters little.", "A partly filled 5f shell has several states in r²SCAN, and a calculation can end in one that is up to 0.1 eV per atom above the lowest, with another gap and another ranking of the magnetic orders.", "The moments on plutonium are the spins alone, without the orbital moment, which opposes the spin and is usually as large or larger. The real moments on plutonium, and their order, may be quite different, or they may vanish.", "The fillings of the 5f orbitals in these states weren't compared, so some of the difference between them may not be a coupling of the spins.", "r²SCAN puts the filled 5f levels of plutonium too high and the empty ones too low, so the real gap may be much wider than r²SCAN's, as it was by 1.5 to 2 eV in our tests of three dioxides."], "caution": "Some of these results are doubtful; see the notes after them.", "structure": {"cell": {"a": 8.685}, "sites": [["Ba", "8c", 0.25, 0.25, 0.25], ["Pb", "4a", 0, 0, 0], ["Pu", "4b", 0.5, 0.5, 0.5], ["O", "24e", 0.2482, 0, 0]], "relaxed_in": "r²SCAN", "starting_structure": "a calculated one from the Open Quantum Materials Database"}, "values": {"magnetic_order": "antiferromagnetic", "kind_of_order_is_decided_in_this_method": true, "net_moment_μB_per_formula_unit": 0.0, "site_moments_μB": {"Pu": [3.56, -3.56]}, "with_spin_orbit": {"sizes_of_spin_moments_μB": {"Pu": 3.28}}, "without_it_on_the_same_k_points": {"sizes_of_spin_moments_μB": {"Pu": 3.56}}, "list_of_orders": [{"order": "the ground state's order (spins opposed in half of the Pu–Pu pairs at 6.14 Å)", "energy_meV_per_magnetic_atom": -22}, {"order": "spins opposed in 2/3 of the Pu–Pu pairs at 6.14 Å", "energy_meV_per_magnetic_atom": -8.8}, {"order": "parallel spins", "energy_meV_per_magnetic_atom": 0}]}, "ground_state": {"method": "r²SCAN", "program": "dft", "energy_above_hull_meV_per_atom": 70}, "notes_on_the_results": {"notes": ["By their coarse meshes of k-points, the list's energies can be several meV off.", "Another structure of this formula, one built by analogy with a form of Ba₂PbCeO₆, in space group R-3, lies 35 meV per atom below the crystal.", "Spins are opposed in half of the Pu–Pu pairs at 6.14 Å and in all at 8.68 Å. The spins form alternating (111) layers, 5.0 Å apart. With its spins parallel, the net moment is 4.00 μB per formula unit, which counts the spin outside the spheres too.", "This is the lowest state found from three collinear starts. The list's distances and energies, per Pu, are from rougher runs with fewer k-points, on the structure relaxed from parallel spins. With the two compared states relaxed and with the full k-points, this state lies 24 meV per Pu below parallel spins.", "In its magnetic order, a distortion strains the crystal by up to 0.2%, which is averaged out in the structure that is given."]}}